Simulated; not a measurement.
{"material": "amorphous C₇₃H₂₇ at 2.521 g/cm³", "nominal_atomic_percent": {"C": 73.0, "H": 27.0}, "how_its_cells_were_made": "Learned potentials (NEPs) cooled 6 melts of about 126 atoms (starting temperature 4000 K) at 35 to 560 K/ps, at the stated density. Of several coolings of each, the amorphous one of lowest energy was annealed by the learned potential PET-MAD. The amorphous ones were 5 from NEP89. VASP, in r²SCAN+rVV10 without spin, then relaxed each glass's atoms at 0 K. Springs hindered gas molecules from forming while it was hot. The density is an input. So fast a quench leaves far more dangling bonds than a real film has, and the composition may really crystallise or unmix.", "remarks": ["Some of these results are doubtful; see the notes after them."], "cell": "Number 4 of 5. One cell's values scatter about the glass's.", "atoms_in_the_cell": {"C": 92, "H": 34}, "structure": {"method": "A learned potential's quench, last relaxed in r²SCAN+rVV10 by our DFT code.", "cubic_cell_side_angstrom": 9.087, "positions_angstrom": {"C": [[3.36, 5.48, 3.93], [7.45, 5.87, 6.51], [0.45, 2.04, 4.63], [3.38, 8.38, 5.08], [4.43, 5.95, 5.08], [1.2, 4.68, 4.05], [2.56, 4.68, 8.52], [7.96, 8.78, 4.91], [0.07, 7.78, 8.95], [2.17, 0.93, 1.09], [5.04, 8.54, 7.98], [6.1, 2.13, 8.94], [7.8, 6.83, 7.41], [8.88, 8.36, 3.77], [5.8, 3.06, 5.67], [5.85, 3.43, 0.58], [7.04, 5.7, 2.37], [5.74, 8.37, 5.59], [4.48, 7.5, 5.41], [7.85, 1.39, 3.04], [8.95, 2.45, 3.35], [7.25, 8.29, 2.01], [1.18, 8.16, 7.95], [8.75, 6.91, 3.34], [8.77, 4.43, 1.18], [8.42, 6.03, 4.5], [8.53, 6.43, 8.53], [2.49, 8.36, 8.39], [5.52, 3.19, 3.09], [0.81, 8.58, 6.56], [8.84, 2.69, 8.0], [6.58, 3.28, 1.92], [6.06, 8.56, 7.04], [4.0, 5.49, 6.58], [5.88, 0.71, 4.96], [7.52, 8.38, 7.38], [2.55, 8.68, 0.73], [3.49, 6.44, 2.74], [8.4, 4.07, 7.92], [4.43, 3.8, 0.98], [4.19, 6.25, 8.92], [5.76, 5.46, 4.48], [3.3, 8.94, 3.69], [1.86, 3.78, 3.17], [1.89, 1.45, 2.34], [3.23, 0.23, 6.24], [3.62, 8.69, 7.59], [4.88, 6.55, 2.24], [3.28, 2.53, 6.96], [7.8, 6.89, 2.11], [2.81, 3.6, 6.33], [8.62, 3.92, 5.67], [2.41, 7.72, 1.62], [0.45, 3.27, 1.17], [3.44, 3.6, 9.03], [7.04, 6.21, 5.13], [2.64, 4.9, 7.0], [8.17, 3.74, 3.49], [2.26, 0.9, 3.58], [4.75, 5.85, 7.65], [3.18, 4.08, 3.17], [8.49, 0.08, 6.43], [1.75, 1.67, 9.01], [1.78, 0.59, 6.1], [7.13, 0.84, 4.38], [5.52, 3.93, 4.46], [6.29, 1.13, 0.97], [8.89, 4.63, 4.41], [5.58, 8.08, 0.2], [8.03, 4.6, 6.69], [6.85, 7.7, 4.93], [1.06, 2.71, 2.43], [5.81, 5.91, 3.0], [6.8, 8.79, 0.69], [2.48, 6.26, 1.48], [7.07, 1.93, 1.94], [7.97, 8.77, 8.78], [2.75, 7.76, 2.99], [4.16, 3.29, 2.4], [3.22, 2.35, 8.44], [8.64, 1.77, 6.86], [5.0, 7.0, 0.79], [7.7, 4.41, 2.22], [8.87, 2.56, 5.75], [1.52, 1.2, 4.74], [5.09, 1.76, 5.52], [2.03, 5.62, 4.48], [2.97, 5.85, 0.19], [8.58, 5.05, 8.95], [3.94, 1.51, 6.17], [8.39, 0.05, 2.58], [0.62, 2.52, 0.02]], "H": [[0.07, 0.2, 1.83], [8.38, 0.68, 8.79], [1.76, 5.47, 6.73], [1.9, 7.41, 3.56], [1.53, 4.37, 8.68], [7.3, 3.45, 4.03], [5.39, 1.86, 8.18], [1.54, 1.43, 6.74], [6.82, 2.8, 5.85], [5.55, 2.16, 3.41], [6.53, 7.71, 3.9], [1.58, 5.74, 1.79], [8.46, 6.68, 1.3], [3.76, 2.28, 2.33], [1.77, 6.38, 5.19], [6.37, 8.43, 2.64], [9.06, 6.44, 5.27], [6.24, 4.27, 9.09], [4.22, 7.39, 6.44], [3.88, 1.57, 8.77], [0.84, 7.72, 5.89], [0.82, 8.55, 3.99], [0.61, 6.57, 2.96], [0.52, 7.8, 0.84], [2.83, 3.56, 5.26], [4.26, 0.16, 3.27], [2.48, 7.78, 5.18], [5.29, 0.95, 1.44], [4.45, 3.91, 4.6], [4.52, 4.85, 1.15], [1.57, 0.99, 8.22], [5.76, 6.15, 7.5], [7.03, 2.2, 8.4], [5.44, 3.6, 6.55]]}}, "density": {"method": "It's an input.", "g_per_cm3": 2.52}, "pressure": {"method": "The static pressure at that density, in r²SCAN+rVV10 by our DFT code.", "known_error": "It was within 1.5 GPa of VASP's in 19 films. It depends on the quench, and isn't a prediction of a deposited film's stress.", "caution": "Some of these results are doubtful; see the notes after them.", "gpa": 16.8, "notes_on_the_results": {"caution": ["At this density the quenched network is strongly compressed, so the values below aren't those of a film that is free of stress."]}}, "thermal_conductivity": {"method": "Calculated by the harmonic theory of Allen and Feldman, in r²SCAN+rVV10 without spin, by our plane-wave PAW DFT code. That relaxed the cell's atoms again at its volume, to 0.003 eV/Å, and found its force constants by perturbation theory, at 500 eV and the k-point (¼, ¼, ¼). They were interpolated to 4×4×4 wavevectors. The long-ranged forces of the Born charges are left out in this cell, where the filled and empty levels at that k-point, which may be a defect's, lie within 0.5 eV, and the levels there are smeared by 0.05 eV. A mode's diffusivity sums its couplings to the others by the heat flux, and we gave that sum's delta function a Gaussian's standard deviation of 2.8 meV, which is four spacings of the lower half of the modes. The modes have Bose–Einstein statistics, and the structure is frozen at every temperature. Anharmonicity, the long free paths of sound waves, any electrons' heat and a film's interfaces are left out.", "known_error": "It failed its check, and can read far too low. For 17 films of silicon nitride, silicon and carbon at room temperature, it gave a median 0.7 of the measured value, and 0.4 to 1.0 for eight in ten. It told them apart no better than one constant does. Hydrogenated silicon came out at a third of the measured value, and a bulk diamond-like carbon at under a tenth. Three carbon films read 0.8 to 1.5 at room temperature, and 0.4 to 0.9 at 100 K.", "cautions": ["Some of these results are doubtful; see the notes after them."], "at_300_k_w_per_m_k": 1.65, "along_x_y_and_z_at_300_k_w_per_m_k": [1.35, 1.69, 1.91], "by_temperature_w_per_m_k": {"100 K": 0.419, "150 K": 0.761, "200 K": 1.09, "250 K": 1.39, "300 K": 1.65, "400 K": 2.04, "500 K": 2.31, "600 K": 2.49}, "notes_on_the_results": {"cautions": ["In this cell, halving or doubling the Gaussian changes the value at 300 K by 11%.", "In this cell, halving or doubling the Gaussian changes the value at 100 K by 33%."]}}, "notes_on_the_results": {"remarks": ["1 of the 6 melts ended with crystallites or stacked layers, and is left out."]}, "run_times": ["r²SCAN+rVV10 relaxation, perturbation theory and Allen–Feldman sums in our DFT code (126 atoms): 386 s on 16 vCPUs (AMD EPYC)."]}